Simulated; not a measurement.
{"formula": "Au5GaAl", "space_group": "Imma", "property": "Bader charges", "method": {"name": "r²SCAN, with Bader's analysis of the density", "program": "our DFT code", "known_error": "In our tests on over 100 crystals, our DFT code's and VASP's mean charges of an element differed by 0.01 e in the median, and by about 0.3 e at most, in perchlorates, where our DFT code's match a calculation with all the electrons."}, "notes": ["Sites are numbered by element in the order of the structure's list, and are given only where an element's atoms differ by 0.05 e or more.", "A Bader charge is not an oxidation state: in a salt it's usually smaller, and in an alloy it also counts how the atoms share the space.", "Our own script averages the atoms' charges, and gives any maximum of the density on a bond between two like atoms of a non-metal or metalloid to those atoms.", "Electrons between the atoms, as in an electride, count as an atom's unless the density has a maximum there.", "The values leave out spin–orbit coupling."], "structure": {"cell": {"a": 6.133, "b": 7.714, "c": 10.988}, "sites": [["Au", "4e", 0, 0.25, 0.053], ["Au", "16j", 0.2361, 0.0466, 0.6197], ["Ga", "4c", 0.25, 0.25, 0.25], ["Al", "4e", 0, 0.25, 0.7561]], "relaxed_in": "r²SCAN", "starting_structure": "a calculated one from the Alexandria database"}, "values": {"mean_charges_e": {"Au": -0.55, "Ga": 0.65, "Al": 2.11}, "charges_of_unlike_sites_e": {"Au1": -0.26, "Au2": -0.63}, "mean_basin_volumes_Å3": {"Au": 21.8, "Ga": 15.4, "Al": 5.4}}, "ground_state": {"method": "r²SCAN", "program": "our DFT code", "energy_above_hull_meV_per_atom": 66, "magnetic_order": "none"}, "run_times": {"this_property": ["Our DFT code, r²SCAN single point with Bader charges (14 atoms, 384 k-points): 29 s on 16 vCPUs (Intel Xeon)."]}}